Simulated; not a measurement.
{"material": "A free film of monoclinic (P2₁/c) Hf0.5Zr0.5O2 with (-101) faces, 8 layers of cations thick, at its crystal's own lattice, with 1 × (O added as a peroxide) on each face of the cell", "series": ["A free film of monoclinic (P2₁/c) Hf0.5Zr0.5O2 with (-101) faces, 8 layers of cations thick, at its crystal's own lattice, with both faces ended alike. What changes is the ending.", "A free film of a compound in the phase monoclinic (P2₁/c) with (-101) faces, 8 layers of cations thick, at its crystal's own lattice, with 1 × (O added as a peroxide) on each face of the cell. What changes is the compound.", "A free film of Hf0.5Zr0.5O2 with faces that come from the fluorite cube's {110}, 8 layers of cations thick, at its crystal's own lattice, with 1 × (O added as a peroxide) on each face of the cell. What changes is the phase and its face.", "A free film of monoclinic (P2₁/c) Hf0.5Zr0.5O2 with (-101) faces, 8 layers of cations thick, at its crystal's own lattice, with n × (O added as a peroxide) on each face of the cell. What changes is the number n."], "method": "Plane-wave PAW DFT in VASP 6.6.1, with static nuclei and a 600 eV cutoff, on a neutral periodic film of Hf8Zr8O34 with 14 Å of vacuum and a dipole correction. It was cut from the crystal's r²SCAN+rVV10 structure (indexed on a cell of 5.107, 5.209 and 5.268 Å at 90.0°, 99.2° and 90.0°), with a face of 5.209 × 6.726 Å at 90.0°. Hf and Zr fill alternate planes, which cross the film. Energies are on a 2×1 k-mesh that is shifted off Γ. Levels are on a 2×2 one with Γ, which can miss a band's edge, and so are HSE06's energies, as differences from r²SCAN+rVV10's. One-shot HSE06 is HSE06's energy and levels on r²SCAN+rVV10's orbitals, without self-consistency. There is no vibrational energy, substrate or electrode. The learned potential PET-MAD, with an electrostatic term of ours, relaxed 492 arrangements of a face on 2 cuts of the crystal, with the inside held, and then 57 whole films. It also relaxed 8 starts made from the forms that like films take at another thickness or strain, in a smaller cell or in a like compound, or from its own with Hf and Zr exchanged. With steps from PET-MAD, r²SCAN+rVV10 relaxed 5 structures, and this is the lowest that keeps the phase. The others ended +0.01, +0.06, +0.07 and +0.10 eV from it. No larger cell was searched, and no other phase unless this film or a like one fell into it. Every atom was free, with no symmetry. The other functionals' values are single points on that structure and on its crystal's. By our own marks, a film keeps its phase if at most a twentieth of its middle layers' bonds break, as few are new, and as vectors they lie within 0.42 Å of the crystal's on average. A bond that moves by over 1.2 Å counts as broken.", "known_errors": ["We have no measured energy for this sort of ending.", "The crystals' ionisation energies in HSE06, one-shot or self-consistent, against 9 from photoemission on oxides and GaN: 7% off on average (our mark is 10%), and 3 are too large in size; the changes between them are 71% off (mark 50%), and 24 of 27 go the right way. This missed our marks.", "A search with twice the effort, from another seed, found a lower form, by over 0.02 J/m², in 3 of 34 films with an ending or moved ions that keep their phase. The largest gain was 0.09 J/m², or 8% of their mean surface energy.", "The records give the forms so found, but a film with no such start may have missed as much.", "In PBEsol, Quantum ESPRESSO's energies for each area differ from VASP's by 1.1% on average, in 82 of our bare films.", "On average over the 306 of our bare Hf0.5Zr0.5O2 films that had both, one-shot HSE06 differs from self-consistent HSE06 by 0.2% in the energy for each area, +0.05 eV (+0.6%) in the ionisation energy and +0.13 eV (+2.4%) in the gap."], "thickness_at_the_crystal's_density_nm": 1.58, "r²SCAN+rVV10_phase": "Of the 78 bonds that its middle has as cut, it has broken 0, and it has made 0 new. As vectors they lie 0.08 Å from the crystal's. The coordination there is 6.7. So it keeps its phase.", "energies": {"about": "The film's energy over that of its crystal and the gases, for the area of its two faces, so it's their mean. The cell takes up 1 O2, as free molecules at 0 K.", "surface_energy_J_per_m2": {"r²SCAN+rVV10": 1.799, "r²SCAN": 1.591, "PBEsol": 1.427, "LDA": 1.531, "one-shot HSE06": 1.489, "HSE06": 1.479, "spread_as_percent_of_the_main_value": 21}, "the_compound's_usual_phase": "monoclinic (P2₁/c)", "the_film's_energy_over_that_phase's_crystal_and_the_gases_meV_per_cation": {"r²SCAN+rVV10": 491.6, "r²SCAN": 434.9, "PBEsol": 390.0, "LDA": 418.6, "one-shot HSE06": 406.9, "HSE06": 404.3}, "coverage": "2.85 × (O added as a peroxide) per nm²", "energy_of_the_change_from_the_bare_film_eV": {"for": "each (O added as a peroxide)", "r²SCAN+rVV10": 0.158, "r²SCAN": 0.138, "PBEsol": 0.052, "LDA": -0.102, "one-shot HSE06": 0.163, "HSE06": 0.149, "methods_agree_on_the_sign": "no"}}, "r²SCAN+rVV10_stress": {"about": "The film's stress beyond its crystal's, as the mean of its two faces. It's positive where a face would shrink, and x is along the cell's first axis.", "surface_stress_N_per_m": {"xx": 0.18, "yy": 0.89, "xy": -0.17}}, "levels_eV": {"the_top's_vacuum_over_the_bottom's": {"r²SCAN+rVV10": -1.17, "r²SCAN": -1.18, "PBEsol": -1.09, "LDA": -1.07, "HSE06": -1.26}, "about_the_edges": "Against the vacuum beside each face. The film's own edges are its last filled and first empty levels, wherever in the film they lie. The crystal's edges are those of the bulk, placed by the mean potential at the middle layers' cations, so they leave out surface states and confinement.", "the_film's_own_edges": {"r²SCAN+rVV10": {"top": {"ionisation_energy": 6.13, "electron_affinity": 2.71}, "bottom": {"ionisation_energy": 7.3, "electron_affinity": 3.88}, "gap": 3.42}, "one-shot HSE06": {"top": {"ionisation_energy": 6.99, "electron_affinity": 2.23}, "bottom": {"ionisation_energy": 8.15, "electron_affinity": 3.39}, "gap": 4.76}, "HSE06": {"top": {"ionisation_energy": 6.92, "electron_affinity": 2.33}, "bottom": {"ionisation_energy": 8.17, "electron_affinity": 3.58}, "gap": 4.59}}, "the_crystal's_edges": {"r²SCAN+rVV10": {"top": {"ionisation_energy": 7.11, "electron_affinity": 2.84}, "bottom": {"ionisation_energy": 8.28, "electron_affinity": 4.01}, "gap": 4.27}, "one-shot HSE06": {"top": {"ionisation_energy": 7.84, "electron_affinity": 2.4}, "bottom": {"ionisation_energy": 9.01, "electron_affinity": 3.56}, "gap": 5.45}, "HSE06": {"top": {"ionisation_energy": 7.83, "electron_affinity": 2.48}, "bottom": {"ionisation_energy": 9.09, "electron_affinity": 3.74}, "gap": 5.35}}, "change_in_the_crystal's_ionisation_energy_from_the_bare_film_as_the_faces'_mean": {"r²SCAN+rVV10": 0.99, "one-shot HSE06": 0.99, "HSE06": 1.09, "methods_agree_on_the_sign": "yes"}, "a_triplet's_energy_over_this_state_in_r²SCAN+rVV10": "about 3.4. "}, "r²SCAN+rVV10_structure": {"about": "Coordinations are Hoppe's effective ones, with their weighted bond lengths. An anion's charge is Bader's, with its hydrogens'. A face's anions are those down to 1.2 Å under its outer layer of cations.", "space_group_within_0.05_A": "P1", "its_cut_leaves_two_like_faces": true, "the_crystal": {"coordination": 6.7, "bond_A": 2.134, "bader_charge_e": 2.66, "anions": ["4 O on 3 cations at 2.09 Å, -1.31 e", "4 O on 4 cations at 2.20 Å, -1.36 e"]}, "layers_of_cations_from_the_top": {"coordination": [5.2, 7.2, 6.7, 6.7, 6.7, 6.7, 6.8, 5.6], "bond_A": [2.054, 2.152, 2.138, 2.133, 2.133, 2.136, 2.133, 2.085], "bader_charge_e": [2.59, 2.66, 2.66, 2.66, 2.66, 2.66, 2.67, 2.6]}, "spacings_between_them_A": [1.893, 1.995, 2.02, 1.966, 1.995, 2.026, 1.834], "their_changes_from_the_crystal's_percent": [-4.3, 1.2, 2.1, -0.3, 0.9, 2.8, -7.3], "each_face's_anions_and_any_foreign_ones_inside": {"top": ["1 O on 2 cations at 1.99 Å, -1.23 e", "2 O on 3 cations at 2.07 Å, -1.30 e", "2 O of a peroxide on 2 cations at 2.21 Å, -0.69 e"], "bottom": ["4 O on 3 cations at 2.10 Å, -1.31 e", "1 O of a peroxide on 1 cation at 1.99 Å, -0.55 e", "1 O of a peroxide on 2 cations at 2.23 Å, -0.70 e"]}, "cell_A": [[5.209, 0.0, 0.0], [0.0, 6.726, 0.0], [0.0, 0.0, 30.8]], "fractional_positions": {"O": "0.6194 0.5731 0.7728; 0.1730 0.2016 0.7529; 0.1869 0.9899 0.7423; 0.6793 0.1088 0.7391; 0.2950 0.6388 0.7126; 0.8021 0.7926 0.6970; 0.7624 0.3906 0.6802; 0.2536 0.3145 0.6694; 0.1813 0.8973 0.6483; 0.6832 0.0693 0.6382; 0.7475 0.6421 0.6133; 0.2639 0.5756 0.6055; 0.3371 0.1604 0.5808; 0.8378 0.3217 0.5739; 0.7639 0.9073 0.5490; 0.2495 0.8378 0.5415; 0.1678 0.4164 0.5156; 0.6677 0.5842 0.5099; 0.7487 0.1636 0.4848; 0.2634 0.0932 0.4769; 0.3345 0.6798 0.4522; 0.8330 0.8412 0.4450; 0.7630 0.4256 0.4203; 0.2480 0.3574 0.4122; 0.1735 0.9336 0.3873; 0.6813 0.1074 0.3779; 0.7440 0.6800 0.3566; 0.2554 0.6115 0.3467; 0.3162 0.2061 0.3250; 0.8001 0.3678 0.3114; 0.7594 0.9248 0.2908; 0.2351 0.8805 0.2852; 0.1158 0.4724 0.2510; 0.0432 0.2933 0.2272", "Hf": "0.5413 0.8225 0.7419; 0.0442 0.6055 0.6628; 0.5464 0.3486 0.6185; 0.0457 0.1288 0.5363; 0.5452 0.8725 0.4899; 0.0459 0.6511 0.4080; 0.5439 0.3925 0.3611; 0.0250 0.1527 0.2838", "Zr": "0.4855 0.3699 0.7312; 0.9592 0.0942 0.6874; 0.4644 0.8731 0.6022; 0.9631 0.6119 0.5532; 0.4638 0.3884 0.4720; 0.9646 0.1296 0.4243; 0.4657 0.9104 0.3397; 0.9758 0.6571 0.2978"}}, "run_times": ["a crystal's r²SCAN+rVV10 relaxation in VASP, with steps from PET-MAD (12 atoms): 255 s on 16 vCPUs (AMD EPYC).", "a search of the faces with the learned potential PET-MAD, 6 runs (48 to 50 atoms): 128 to 491 s each on 16 vCPUs (AMD EPYC, Intel Xeon).", "a film's r²SCAN+rVV10 relaxation in VASP, with steps from PET-MAD, 11 runs (48 to 50 atoms): 436 to 1,293 s each on 16 vCPUs (AMD EPYC, Intel Xeon).", "relaxations with the learned potential PET-MAD, 4 runs (48 to 50 atoms): 29 to 52 s each on 8 vCPUs (AMD EPYC, Intel Xeon).", "a film's single points in VASP, in r²SCAN+rVV10, r²SCAN, PBEsol and the LDA, with Bader's charges by critic2, 2 runs (48 to 50 atoms): 437 to 751 s each on 16 vCPUs (AMD EPYC, Intel Xeon).", "a film's r²SCAN+rVV10 single point in VASP, as a triplet (50 atoms): 622 s on 16 vCPUs (AMD EPYC).", "a film's one-shot HSE06 single point in VASP, after one in r²SCAN+rVV10, 2 runs (48 to 50 atoms): 600 to 672 s each on 16 vCPUs (AMD EPYC, Intel Xeon).", "a film's HSE06 single point in VASP, after one in r²SCAN+rVV10, 2 runs (48 to 50 atoms): 4,163 to 4,838 s each on 32 vCPUs (AMD EPYC, Intel Xeon).", "a crystal's single points in VASP, in r²SCAN+rVV10, r²SCAN, PBEsol and the LDA, with Bader's charges by critic2 (12 atoms): 119 s on 8 vCPUs (Intel Xeon).", "a crystal's one-shot HSE06 single point in VASP, after one in r²SCAN+rVV10, 2 runs (12 atoms): 100 to 210 s each on 8 vCPUs (AMD EPYC, Intel Xeon).", "a crystal's HSE06 single point in VASP, after one in r²SCAN+rVV10 (12 atoms): 904 s on 16 vCPUs (AMD EPYC).", "a crystal's single points in VASP, in r²SCAN+rVV10, r²SCAN, PBEsol and the LDA, with Bader's charges by critic2 (12 atoms): 322 s on 16 vCPUs (AMD EPYC).", "a crystal's HSE06 single point in VASP, after one in r²SCAN+rVV10 (12 atoms): 929 s on 32 vCPUs (AMD EPYC).", "a molecule's r²SCAN+rVV10 relaxation in VASP, with steps from PET-MAD, and its single points in the other functionals (2 atoms): 832 s on 16 vCPUs (AMD EPYC)."]}